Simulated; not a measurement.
{"formula": "CaCo2Ge2", "space_group": "I4/mmm", "property": "surface energy and work function", "of": {"face": "(0 0 1)", "terminations": ["Ge, with 2 Co at 1.21 Å beneath it as cut", "Ca, with Ge at 1.36 Å beneath it as cut"]}, "method": {"name": "r²SCAN on a slab", "program": "dft", "known_error": "In our r²SCAN tests on four faces of Fe and Ni, work functions were 0.25 to 1.0 eV too low, and Fe's mean surface energy matched measurement; other magnets' are untested."}, "notes": ["Those differ slightly, which adds to the error of any difference between the runs, and can by itself fail a check.", "The slab was started in the crystal's magnetic order, and no other was tried at the face.", "The surface stress is rough: in our test on one face of a metal, it went from 0.8 to 1.9 N/m with the mesh and the thickness.", "The moments are sizes, for each element's outermost atoms, however deep those lie. Each is within a sphere whose radius is about 0.4 of its atom's shortest bond, so a change in that bond at the face changes the value by that alone.", "The cut breaks 25.7 Ca–Co (3.24 Å), 25.7 Ca–Ge (3.10 Å) and 6.4 Ge–Ge (2.71 Å) bonds per nm², for the two new faces together.", "The slab's two sides differ, so its energy and stress are their means, and any pair of numbers is in the order of the terminations.", "The slab is bare and stoichiometric. A learned potential (PET-OMat) chose its cut and starting positions, from which r²SCAN relaxed it, with its middle held. A reconstruction may have been missed, and no other thickness was tried."], "caution": "The crystal's structure or ground state is in some doubt; see the notes after the results.", "structure": {"cell": {"a": 3.946, "c": 10.279}, "sites": [["Ca", "2a", 0, 0, 0], ["Co", "4d", 0, 0.5, 0.25], ["Ge", "4e", 0, 0, 0.368]], "relaxed_in": "r²SCAN", "starting_structure": "a calculated one from the Materials Project", "slab": {"atoms": 10, "thickness_A": 10.3, "surface_cell": {"a": 3.95, "b": 3.95, "gamma": 90.0}}}, "values": {"mean_surface_energy_J_per_m2": 1.22, "work_function_eV": [4.69, 2.67], "mean_tensile_surface_stress_averaged_over_directions_N_per_m": 0.4, "outer_atoms_move_out_from_slab_middle_A": [{"Ge": -0.1}, {"Ca": -0.24}], "moment_within_spheres_of_topmost_atoms_μB": [{"Co": 0.25}, {"Co": 0.73}], "their_moment_within_spheres_in_the_crystal_μB": [{"Co": 0.55}, {"Co": 0.55}]}, "ground_state": {"method": "r²SCAN", "program": "dft", "energy_above_hull_meV_per_atom": 0, "magnetic_order": "antiferromagnetic", "kind_of_order_is_decided_in_this_method": false}, "notes_on_the_results": {"notes": ["Another cut of this face gives 1.2 J/m².", "The remaining notes are on the crystal's structure and ground state.", "The magnetic order is undecided, since the lowest states are too close to rank with confidence. DFT often gives a metal weak moments that the real one lacks, so this one's may not be real."]}, "run_times": {"this_property": ["The learned potential PET-OMat, first guess at the structure, which DFT may not use (10 atoms): 8 s on 4 vCPUs (Intel Xeon).", "The learned potential PET-OMat, screening and relaxations of candidate slabs, 3 runs (at most 96 atoms): from 41 s (1 face) to 2.6 min (12 faces) on 16 vCPUs (AMD EPYC), summing to 4.6 min.", "r²SCAN relaxation in a fixed cell, 2 runs (spin-polarised, cell with vacuum): 2.8 min (10 atoms, 100 k-points, 4 steps) and 2.8 min (20 atoms, 49 k-points, 5 steps) on 4 vCPUs (Intel Xeon).", "r²SCAN relaxation in a fixed cell, 2 runs (spin-polarised, cell with vacuum): 90 s (40 atoms, 30 k-points, 5 steps) and 5.2 min (30 atoms, 40 k-points, 7 steps) on 16 vCPUs (AMD EPYC).", "r²SCAN single point, 5 runs (spin-polarised): from 39 s (10 atoms, 1,372 k-points) to 3.5 min (20 atoms, 100 k-points, cell with vacuum) on 4 vCPUs, summing to 9.0 min.", "r²SCAN single point, 3 runs (spin-polarised): from 35 s (10 atoms, 1,260 k-points) to 3.4 min (30 atoms, 70 k-points, cell with vacuum) on 16 vCPUs (AMD EPYC), summing to 5.5 min.", "r²SCAN single point (40 atoms, 56 k-points, spin-polarised, cell with vacuum): 8 s on one H100 GPU.", "r²SCAN relaxation in a fixed cell, with its SCF unconverged (30 atoms, 40 k-points, spin-polarised, cell with vacuum): 12 min on 16 vCPUs (AMD EPYC).", "r²SCAN relaxation in a fixed cell (30 atoms, 40 k-points, spin-polarised, cell with vacuum, 5 steps): 41 min on 32 vCPUs (AMD EPYC).", "Together these used 30 vCPU-hours and 8 s of an H100.", "These runs were for 5 cuts of its faces together."]}}